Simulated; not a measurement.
{"formula": "Cu2In", "space_group": "P6_3/mmc", "property": "surface energy and work function", "of": {"face": "(2 1 -3 1)", "terminations": ["Cu, with In at 0.12 Å beneath it as cut", "In, with Cu at 0.46 Å beneath it as cut"]}, "method": {"name": "r²SCAN on a slab", "program": "dft", "known_error": "In our r²SCAN tests, work functions were 0.2 eV too low on average and up to 0.7 (37 faces of 16 crystals), and five elements' mean surface energies within 21% of measurement; compounds' are untested."}, "notes": ["The surface stress is rough: in our test on one face of a metal, it went from 0.8 to 1.9 N/m with the mesh and the thickness.", "The cut breaks 35.9 Cu–In (2.54 to 2.87 Å) and 21.8 Cu–Cu (2.66 to 2.87 Å) bonds per nm², for the two new faces together.", "The slab's two sides differ, so its energy and stress are their means, and any pair of numbers is in the order of the terminations.", "The slab is bare and stoichiometric. A learned potential (PET-OMat) chose its cut and starting positions, from which r²SCAN relaxed it, with its middle held. A reconstruction may have been missed, and no other thickness was tried.", "The remaining notes are on the crystal's structure and ground state.", "A real form can lie above another if it is made at high pressure or temperature. DFT can also misrank two forms, as r²SCAN puts rutile above anatase, and hcp Co above bcc."], "caution": "Some of these results are doubtful; see the notes after them.", "structure": {"cell": {"a": 4.405, "c": 5.31}, "sites": [["Cu", "2a", 0, 0, 0], ["Cu", "2c", "1/3", "2/3", 0.25], ["In", "2d", "1/3", "2/3", 0.75]], "relaxed_in": "r²SCAN", "starting_structure": "a calculated one from the Materials Project", "slab": {"atoms": 48, "thickness_A": 11.1, "surface_cell": {"a": 6.9, "b": 9.3, "gamma": 90.8}}}, "values": {"mean_surface_energy_J_per_m2": 0.85, "work_function_eV": [4.41, 4.31], "mean_tensile_surface_stress_averaged_over_directions_N_per_m": 2.2, "outer_atoms_move_out_from_slab_middle_A": [{"Cu": -0.34}, {"In": -0.62}]}, "ground_state": {"method": "r²SCAN", "program": "dft", "energy_above_hull_meV_per_atom": 104, "magnetic_order": "none"}, "notes_on_the_results": {"notes": ["Relaxing forms new Cu–Cu bonds of 2.53 Å in place of severed ones.", "It moves In atoms by up to 1.5 Å, so the values are of a face that has rearranged, and may no longer end as it was cut.", "Relaxed in a learned potential, the crystal itself gains a little by distorting, which may have lowered this surface energy by up to 0.07 J/m².", "Another cut of this face, which the learned potential puts about as low or lower, wasn't calculated to the end or failed a check.", "The remaining notes are on the crystal's structure and ground state.", "Another structure of this formula, one from Alexandria in space group Fd-3m, lies 102 meV per atom below the crystal."]}, "run_times": {"this_property": ["The learned potential PET-OMat, first guess at the structure, which DFT may not use (6 atoms): 13 s on 4 vCPUs (AMD EPYC).", "The learned potential PET-OMat, screening and relaxations of candidate slabs, 4 runs (at most 112 atoms): from 84 s (1 face) to 7.2 min (13 faces) on 16 vCPUs, summing to 12 min.", "r²SCAN relaxation in a fixed cell, 6 runs (cell with vacuum): from 18 min (48 atoms, 24 k-points, 4 steps) to 3.5 h (96 atoms, 15 k-points, 13 steps) on 16 vCPUs, summing to 6.6 h.", "r²SCAN single point, 9 runs: from 61 s (6 atoms, 2,256 k-points) to 8.7 min (48 atoms, 55 k-points, cell with vacuum) on 16 vCPUs, summing to 37 min.", "r²SCAN single point, 2 runs (96 atoms, cell with vacuum): 10 min (24 k-points) and 20 min (32 k-points) on 32 vCPUs (AMD EPYC).", "Together these used 134 vCPU-hours.", "These runs were for 6 cuts of its faces together."]}}